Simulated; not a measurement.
{"formula": "Au4InBiSb2", "space_group": "I4/mmm", "property": "Mössbauer parameters", "of": {"nucleus": "121Sb"}, "method": {"name": "r²SCAN", "program": "dft", "known_error": "In our tests its isomer shifts missed 16 measured ones by 0.5 mm/s on average, and its quadrupole couplings missed 83 measured ones of various elements, three of them Sb's, by 10% in the median."}, "notes": ["The parameters are for atoms at rest. Velocities are for the γ ray of 37.13 keV. The coupling is eQVzz, for the ground level's tabulated quadrupole moment Q of −543 mb (Stone, IAEA, INDC(NDS)-0833, 2021).", "The isomer shift is against InSb, from the density at the nucleus by a straight line that is fitted to the measured shifts of 16 sites. In our tests that line put InSb itself at +0.47 mm/s, and not at zero. How well it ranks similar crystals hasn't been tested.", "Spin–orbit coupling is left out, which can move the gradients at and beside Au, In, Bi and Sb. In our tests it moved some heavy elements' by next to nothing, and Bi's in Bi₂Se₃ by over half."], "caution": "Some of these results are doubtful; see the notes after them.", "structure": {"cell": {"a": 5.745, "c": 11.462}, "sites": [["Au", "4c", 0, 0.5, 0], ["Au", "4e", 0, 0, 0.2424], ["In", "2a", 0, 0, 0], ["Bi", "2b", 0, 0, 0.5], ["Sb", "4d", 0, 0.5, 0.25]], "relaxed_in": "r²SCAN", "starting_structure": "a calculated one from the Alexandria database"}, "values": {"sites": {"Sb": {"isomer_shift_mm_per_s": -1.91, "quadrupole_coupling_mm_per_s": -0.92}}}, "ground_state": {"method": "r²SCAN", "program": "dft", "energy_above_hull_meV_per_atom": 39, "magnetic_order": "none"}, "notes_on_the_results": {"notes": ["At Sb, a coarser mesh of k-points changes the quadrupole coupling by 0.31 mm/s.", "So its gradient, in 10²¹ V/m², isn't given as a value: Vzz = +2.10 along c (towards a neighbouring Au) and η = 0.", "By Löwdin's projections, Sb's valence shell holds 1.85 s and 3.39 p electrons, of which the p orbital along the axis of Vzz holds 1.11 electrons, and the two across it 1.14 each on average. These counts move charge from anions to cations, so they compare only between sites with like neighbours, and to about 0.03 electron. In our tests an imbalance of under 0.2 electron followed the gradient poorly. In a few test crystals an s electron was worth about −19 mm/s of shift, and a p electron +1."]}, "run_times": {"this_property": ["r²SCAN single point with electric field gradients (8 atoms, 2,000 k-points): 13 s on 16 vCPUs (AMD EPYC).", "r²SCAN single point with electric field gradients (8 atoms, 972 k-points): 25 s on 4 vCPUs (AMD EPYC).", "r²SCAN single point (8 atoms, 432 k-points): 25 s on 4 vCPUs (AMD EPYC).", "Together these used 6.8 vCPU-minutes."]}}